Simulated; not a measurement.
{"formula": "Rb3ThU2O9", "space_group": "P3m1", "property": "refractive index and optical absorption", "method": {"name": "r²SCAN+U by independent particles, moved to HSE06's gap, without excitons, local fields, phonons or spin–orbit coupling", "program": "dft", "known_error": "We have no test on magnets, and in our tests on 54 other crystals with direct gaps over 1.2 eV, it missed the refractive index measured below the gap by 3% on average."}, "notes": ["In a magnet one shift for all transitions is crude, and those within an ion's own shell, which colour many such crystals, are missing. With uranium, spin–orbit coupling could lower the edge by anything from almost nothing to about 1.2 eV, and no value from this spectrum is corrected for that. If p, d or f levels of uranium form a band edge, spin–orbit coupling mixes them, which can brighten a weak or forbidden transition, though not one that parity forbids. r²SCAN+U misplaces the f levels of uranium, so the transitions from or to them are unreliable.", "Spin–orbit coupling, which is left out, splits a partly filled f shell, and may change the gap and this spectrum markedly.", "The onsets share the error of HSE06's gap. We have no test on such magnets, and in our tests on four magnetic dioxides of actinides HSE06 missed the measured gap by 0.3 eV on average.", "The remaining notes are on the crystal's structure and ground state.", "The ground state's moments on uranium are the spins alone, without the orbital moments that spin–orbit coupling brings. The real moments on uranium, and their order, may be quite different, or they may vanish.", "In our tests on UO₂, CeO₂ and CeF₃, the gap in r²SCAN+U was about 1 to 3 eV too narrow (against the measured gaps in Chen and Kaltsoyannis, J. Phys. Chem. C 126, 11426, 2022; Lukens et al., Chemical Science, 2023; and Itoh et al., Journal of Luminescence, 2009).", "With spin–orbit coupling a gap in r²SCAN+U is usually too narrow, so it needn't be nearer the real one than the gap without.", "r²SCAN+U can choose the wrong magnetic order, or give one to a crystal that really has none.", "With a U, an order of the f orbitals can distort a crystal far more than it really does."], "caution": "The crystal's structure or ground state is in some doubt; see the notes after the results.", "structure": {"cell": {"a": 6.208, "c": 7.606}, "sites": [["Rb", "1a", 0, 0, 0], ["Rb", "1b", "1/3", "2/3", 0.332], ["Rb", "1c", "2/3", "1/3", 0.6653], ["Th", "1a", 0, 0, 0.4974], ["U", "1b", "1/3", "2/3", 0.8371], ["U", "1c", "2/3", "1/3", 0.1631], ["O", "3d", 0.1762, 0.8238, 0.6793], ["O", "3d", 0.4959, 0.5041, 0.9954], ["O", "3d", 0.8269, 0.1731, 0.3234]], "relaxed_in": "r²SCAN+U (U = 1 eV on uranium)", "starting_structure": "a calculated one from the Alexandria database"}, "values": {"refractive_index_at_long_wavelengths": 1.99, "electronic_permittivity": 3.95, "refractive_index_at_589_nm": 2.04, "birefringence_at_long_wavelengths": 0.002, "birefringence_at_589_nm": 0.002, "abbe_number": 27, "onset_of_direct_absorption_at_1_per_μm_eV": 4.56, "onset_above_band_gap_eV": 1.69, "onset_of_direct_absorption_at_10_per_μm_eV": 4.67, "direct_absorption_at_589_nm_per_μm": 0, "efficiency_of_an_ideal_solar_cell_0.5_μm_thick_by_direct_absorption_percent": 0.1}, "ground_state": {"method": "r²SCAN+U", "program": "dft", "energy_above_hull_meV_per_atom": 48, "magnetic_order": "ferromagnetic", "kind_of_order_is_decided_in_this_method": false}, "notes_on_the_results": {"notes": ["Every transition is moved up by 1.43 eV, which makes the least direct gap 2.90 eV, as in HSE06. The band gap in HSE06 is 2.87 eV, and without a phonon or the flip of a spin nothing is absorbed between the two.", "The transition across r²SCAN+U's least direct gap, at H, is forbidden or nearly so: its Kane energy 2|p|²/m is under 0.01 eV. No transition at that point up to 3.0 eV higher has a mean Kane energy of 1 eV.", "Direct absorption that is under 1 per μm, but can still matter in a thick piece, begins at the least direct gap of 2.90 eV.", "Up to 10 eV, the mean ε₂, smoothed by 0.1 eV, has peaks of 4.0 at 7.2 eV and 4.7 at 8.9 eV.", "Sunlight (AM1.5G) offers 2.6 mA/cm² above the band gap of 2.87 eV, of which a film 500 nm thick on a mirror, with no reflection at its front, absorbs 0.0. With only the radiative loss of a perfect absorber with that gap, a film's efficiency would be 0.1%.", "The remaining notes are on the crystal's structure and ground state.", "The crystal's structure is within 0.1 Å of space group P-3m1.", "The crystal's relaxation began in space group P-3m1 with 15 atoms in the primitive cell, and didn't keep that symmetry.", "The magnetic order is undecided, since the lowest states are too close to rank with confidence."]}, "run_times": {"this_property": ["HSE06 single point with band energies, 2 runs (15 atoms, 36 k-points, bands at 3 k-points, spin-polarised): 2.2 to 2.5 min each on 16 vCPUs (Intel Xeon).", "PBEsol+U single point, 2 runs (15 atoms, 18 k-points, spin-polarised): 13 to 14 s each on 4 vCPUs (AMD EPYC).", "PBEsol+U search for the lowest filling of the orbitals (15 atoms, 18 k-points, spin-polarised, light settings): 85 s on 4 vCPUs (AMD EPYC).", "r²SCAN+U single point with independent-particle optics, 2 runs (15 atoms, 144 k-points, spin-polarised): 76 s (1 k-point for the optics, 57 empty bands) and 45 min (88 empty bands, k·p interpolation between the k-points) on 4 vCPUs (AMD EPYC).", "Together these used 4.4 vCPU-hours."]}}